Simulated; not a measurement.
{"formula": "Ca3Au7Sn2Ge2", "space_group": "Imm2", "property": "plasma frequency and Fermi velocity", "method": {"name": "r²SCAN", "program": "The DFT code and BoltzTraP2 26.3.1", "known_error": "In our tests on 28 metals, its plasma frequencies missed the measured ones by 13% in the median and were mostly too high, most of all in the magnets Fe and FeSn, at 1.7 and 2.6 times the measured."}, "notes": ["BoltzTraP2 interpolated the bands from 818 irreducible k-points. The sums over the Fermi surface are at 300 K, without spin–orbit coupling. The plasma frequency is Drude's, unscreened. All electrons are taken to have one mean free path λ, which isn't calculated. Correlations that make electrons heavier are left out."], "values": {"plasma_frequency_eV": 3.77, "rms_fermi_velocity_1e5_m_per_s": 5.88, "resistivity_times_mean_free_path_1e-16_ohm_m2": 22.2, "lowest_plasma_frequency_eV": 3.14, "highest_plasma_frequency_eV": 4.59, "resistivity_times_mean_free_path_along_best_axis_1e-16_ohm_m2": 16.1, "resistivity_times_mean_free_path_along_worst_axis_1e-16_ohm_m2": 27.9}, "structure": {"cell": {"a": 4.474, "b": 13.111, "c": 10.081}, "sites": [["Ca", "2a", 0, 0, 0], ["Ca", "4d", 0, 0.3071, 0.031], ["Au", "2a", 0, 0, 0.5315], ["Au", "2b", 0, 0.5, 0.2138], ["Au", "2b", 0, 0.5, 0.8439], ["Au", "4d", 0, 0.1376, 0.7604], ["Au", "4d", 0, 0.3492, 0.6271], ["Sn", "4d", 0, 0.1303, 0.292], ["Ge", "4d", 0, 0.3287, 0.3785]], "relaxed_in": "r²SCAN", "starting_structure": "a calculated one, made by putting other elements into a structure from the Materials Project or the Crystallography Open Database and relaxing it with the learned potential PET-OMat"}, "ground_state": {"method": "r²SCAN", "program": "dft", "energy_above_hull_meV_per_atom": 11, "magnetic_order": "none"}, "notes_on_the_results": {"notes": ["The plasma frequency is 4.59 eV along a, 3.42 along c and 3.14 along b, with a root mean square of 3.77. On their own k-mesh, these sums have 0.33 states per eV and atom at the Fermi level.", "The resistivity times λ is 16.1 × 10⁻¹⁶ Ω m² along a, 27.2 along b and 27.9 along c, with a harmonic mean of 22.2."]}, "run_times": {"this_property": ["r²SCAN single point with band energies, 7 runs (14 atoms, 160 k-points): from 19 s (bands at 54 k-points) to 84 s (bands at 818 k-points) on 16 vCPUs (AMD EPYC), summing to 7.0 min.", "BoltzTraP2, band interpolation and Boltzmann transport, 4 runs (14 atoms, 6 bands): from 4 s (54 irreducible k-points) to 7 s (818 irreducible k-points) on 4 vCPUs (AMD EPYC), summing to 22 s.", "Together these used 1.9 vCPU-hours."]}}